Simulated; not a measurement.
{"formula": "Zr2I3Br3", "space_group": "P-62m", "property": "electric field gradients and quadrupole couplings", "method": {"name": "r²SCAN+rVV10", "program": "dft", "known_error": "In our tests on 74 crystals, 83 quadrupole couplings of various elements lay typically 10% from the measured ones, and within 25% four times in five, though small ones can be far off."}, "notes": ["The gradients are for atoms at rest. Vzz is the tensor's principal value of largest size. A coupling is the size of eQVzz/h, for the isotope's tabulated quadrupole moment Q (Stone, IAEA, INDC(NDS)-0833, 2021).", "Spin–orbit coupling is left out, which can move the gradients at and beside I. In our tests it moved some heavy elements' by next to nothing, and Bi's in Bi₂Se₃ by over half."], "caution": "The crystal's structure or ground state is in some doubt; see the notes after the results.", "values": {"sites": {"Zr": {"Vzz_1e21_V_per_m2": -12.0, "asymmetry": 0.0, "isotope": "91Zr", "quadrupole_coupling_size_MHz": 51.2, "highest_NQR_line_MHz": 15.4}, "I": {"Vzz_1e21_V_per_m2": -17.7, "asymmetry": 0.69, "isotope": "127I", "quadrupole_coupling_size_MHz": 294, "highest_NQR_line_MHz": 81.8}, "Br": {"Vzz_1e21_V_per_m2": -9.24, "asymmetry": 0.79, "Vzz_axis": "at right angles to c", "isotope": "79Br", "quadrupole_coupling_size_MHz": 69.0, "highest_NQR_line_MHz": 37.9}}}, "structure": {"cell": {"a": 7.131, "c": 6.423}, "sites": [["Zr", "2e", 0, 0, 0.2672], ["I", "3f", 0.3327, 0, 0], ["Br", "3g", 0.6873, 0, 0.5]], "relaxed_in": "r²SCAN+rVV10", "starting_structure": "a calculated one from the Open Quantum Materials Database"}, "ground_state": {"method": "r²SCAN+rVV10", "program": "dft", "energy_above_hull_meV_per_atom": 9, "magnetic_order": "none"}, "notes_on_the_results": {"notes": ["By Löwdin's projections, Br's p orbital along the axis of Vzz holds 1.83 electrons, and the two across it 1.74 each on average. These counts move charge from anions to cations, so they compare only between sites with like neighbours, and to about 0.03 electron. In our tests an imbalance of under 0.2 electron followed the gradient poorly.", "The remaining notes are on the crystal's structure and ground state.", "In r²SCAN+rVV10, a gap as narrow as this crystal's is often half the real one, or less."]}, "run_times": {"this_property": ["r²SCAN+rVV10 single point with electric field gradients (8 atoms, 392 k-points): 32 s on 4 vCPUs (Intel Xeon).", "r²SCAN+rVV10 single point (8 atoms, 392 k-points): 63 s on 4 vCPUs (Intel Xeon).", "Together these used 6.3 vCPU-minutes."]}}